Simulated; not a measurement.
{"formula": "MgZr5In4", "space_group": "P4/mmm", "property": "Bader charges", "method": {"name": "r²SCAN, with Bader's analysis of the density", "program": "our DFT code", "known_error": "In our tests on over 100 crystals, our DFT code's and VASP's mean charges of an element differed by 0.01 e in the median, and by about 0.3 e at most, in perchlorates, where our DFT code's match a calculation with all the electrons."}, "notes": ["Sites are numbered by element in the order of the structure's list, and are given only where an element's atoms differ by 0.05 e or more.", "A Bader charge is not an oxidation state: in a salt it's usually smaller, and in an alloy it also counts how the atoms share the space.", "Our own script averages the atoms' charges, and gives any maximum of the density on a bond between two like atoms of a non-metal or metalloid to those atoms.", "Electrons between the atoms, as in an electride, count as an atom's unless the density has a maximum there."], "caution": "The crystal's structure or ground state is in some doubt; see the notes after the results.", "structure": {"cell": {"a": 3.136, "c": 22.447}, "sites": [["Mg", "1a", 0, 0, 0], ["Zr", "1d", 0.5, 0.5, 0.5], ["Zr", "2h", 0.5, 0.5, 0.1045], ["Zr", "2h", 0.5, 0.5, 0.3009], ["In", "2g", 0, 0, 0.2022], ["In", "2g", 0, 0, 0.4005]], "relaxed_in": "r²SCAN", "starting_structure": "a calculated one from the Alexandria database"}, "values": {"mean_charges_e": {"Mg": 1.15, "Zr": 0.47, "In": -0.87}, "charges_of_unlike_sites_e": {"Zr1": 0.87, "Zr2": -0.12, "Zr3": 0.86}, "mean_basin_volumes_Å3": {"Mg": 9.6, "Zr": 21.9, "In": 25.4}}, "ground_state": {"method": "r²SCAN", "program": "our DFT code", "energy_above_hull_meV_per_atom": 49, "magnetic_order": "ferromagnetic", "kind_of_order_is_decided_in_this_method": false}, "notes_on_the_results": {"notes": ["The remaining notes are on the crystal's structure and ground state.", "The magnetic order is undecided, since the lowest states are too close to rank with confidence. DFT often gives a metal weak moments that the real one lacks, so this one's may not be real."]}, "run_times": {"this_property": ["Our DFT code, r²SCAN single point with Bader charges (10 atoms, 484 k-points, spin-polarised): 30 s on 16 vCPUs (AMD EPYC)."]}}